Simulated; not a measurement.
{"formula": "LaMg2", "space_group": "P6_3/mmc", "property": "relaxed structure and formation energy", "method": {"name": "r²SCAN", "program": "dft", "known_error": "On alloys and other crystals with few anions or none in our tests, it missed measured formation enthalpies by 0.05 eV per atom and volumes by 1.5% on average. Its competing phases and elements may have used one too. Put on one zero, their energies agreed within 0.13 meV per atom in nine of ten, but about one magnetic run in fifty ended in another state."}, "notes": ["A learned potential took the relaxation's first steps, and DFT finished it. No distortion of lower symmetry was looked for, except any that an order of spins or orbitals brings, so the crystal may be unstable against one.", "The hull is built from a list of measured and predicted phases of these elements, in the same method. Most of those were relaxed by a learned potential and then loosely by DFT, which in a few left the potential's cell as it was.", "The states at the Fermi level are averaged over about 0.1 eV.", "A label such as Mg1 counts that element's sites, in the structure's order.", "The formation energy is relative to double hcp La and hcp Mg.", "A real form can lie above another if it is made at high pressure or temperature. DFT can also misrank two forms, as r²SCAN puts rutile above anatase, and hcp Co above bcc."], "structure": {"cell": {"a": 6.239, "c": 10.103}, "sites": [["La", "4f", "1/3", "2/3", 0.0708], ["Mg", "2a", 0, 0, 0], ["Mg", "6h", 0.8306, 0.6612, 0.25]], "relaxed_in": "r²SCAN", "before_relaxation": {"source": "a calculated one from the Materials Project", "space_group": "P6_3/mmc", "cell": {"a": 6.216, "c": 10.129}, "sites": [["La", "4f", "1/3", "2/3", 0.0716], ["Mg", "2a", 0, 0, 0], ["Mg", "6h", 0.83, 0.66, 0.25]]}}, "values": {"formation_energy_eV_per_atom": -0.137, "energy_above_hull_meV_per_atom": 13, "cohesive_energy_eV_per_atom": 2.59, "band_gap_eV": 0.0, "states_at_fermi_level_per_eV_per_atom": 0.96, "unenhanced_sommerfeld_coefficient_mJ_per_K2_per_mol_of_atoms": 2.27, "density_g_per_cm3": 3.66, "volume_Å3_per_atom": 28.38, "magnetic_order": "none", "dimensions_of_bonding": 3, "is_polar": false, "nearest_neighbours_Å": {"Mg–Mg": 3.07, "La–Mg": 3.61}, "neighbours": {"La": "12 Mg (6 at 3.61, 3 at 3.67 and 3 at 3.69 Å) and 4 La (1 at 3.62 and 3 at 3.88 Å)", "Mg1": "6 Mg at 3.12 Å and 6 La at 3.67 Å [icosahedron]", "Mg2": "6 Mg (2 at 3.07, 2 at 3.12 and 2 at 3.17 Å) and 6 La (4 at 3.61 and 2 at 3.69 Å) [icosahedron]"}, "lowest_mixture_of_other_formulas": [{"formula": "LaMg3", "space_group": "Fm-3m", "share_of_atoms": 0.667, "formation_energy_eV_per_atom": -0.152, "structure_is_from": "the Materials Project"}, {"formula": "LaMg", "space_group": "Pm-3m", "share_of_atoms": 0.333, "formation_energy_eV_per_atom": -0.125, "structure_is_from": "the Materials Project"}], "energy_above_that_mixture_meV_per_atom": 6}, "measured": ["Measured on LaMg2 (Fd-3m): Sommerfeld coefficient 4.23 mJ/(K²·mol of atoms).", "Measured on LaMg2 (C15, Fd-3m): band gap 0 eV (a metal, no gap).", "Measured on LaMg2 (Fd-3m): density 3.677 g/cm³.", "Measured on LaMg2 (Fd-3m): volume 28.49 Å³/atom (295 K, diffraction).", "Measured on LaMg2 (Fd-3m): volume 28.14 Å³/atom (diffraction)."], "notes_on_the_results": {"notes": ["The crystal lies 13 meV per atom above another structure of this formula, a measured one (COD 2206344) in space group Fd-3m. That structure has a formation energy of −0.150 eV per atom and 28.3 Å³ per atom, and is listed with 6 atoms in its primitive cell. On its own mesh of k-points, that structure's gap is zero in r²SCAN.", "The relaxed crystal is itself among the listed phases, one from the Materials Project, and the Materials Project or the COD lists a sample in its space group.", "No lower state came from starting with parallel or opposed spins. The first, coarse run had moments, which died in the relaxation."]}, "run_times": {"relaxation_and_ground_state": ["r²SCAN single point, 12 runs (12 atoms): from 10 s (144 k-points, light settings) to 36 s (144 k-points, spin-polarised, light settings) on 4 vCPUs (AMD EPYC), summing to 4.6 min.", "r²SCAN single point, 4 runs (24 atoms, 72 k-points, spin-polarised, light settings): 16 to 25 s each on 16 vCPUs (AMD EPYC), summing to 79 s.", "r²SCAN relaxation, 2 runs (12 atoms, 144 k-points, spin-polarised, 5 steps): 20 to 22 s each on 16 vCPUs (AMD EPYC).", "r²SCAN single point with band energies (12 atoms, 196 k-points, bands at 88 k-points): 12 s on 16 vCPUs (AMD EPYC).", "Together these used 54 vCPU-minutes."]}}